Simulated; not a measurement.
{"formula": "CaIn2P2", "space_group": "P6_3/mmc", "property": "self-trapping of a carrier as a small polaron", "of": {"carrier": "electron"}, "method": {"name": "r²SCAN supercell at one k-point, searched from several distortions in PBEsol, with the carrier's self-interaction avoided by taking its energy from an orbital of the distorted, neutral cell and its forces from a run with a twentieth of it", "program": "VASP 6.6.1, with our DFT code for the permittivities", "known_error": "In 34 cases in oxides and halides, of which only three were free holes, it agreed with measurement on whether a carrier traps itself."}, "notes": ["A starting distortion around a single atom was calculated for In and Ca, and for no other element."], "structure": {"cell": {"a": 4.048, "c": 17.479}, "sites": [["Ca", "2a", 0, 0, 0], ["In", "4f", "1/3", "2/3", 0.1701], ["P", "4f", "1/3", "2/3", 0.6027]], "relaxed_in": "r²SCAN", "starting_structure": "a measured one from the Crystallography Open Database"}, "values": {"trapping_energy_eV": 0.0}, "ground_state": {"method": "r²SCAN", "program": "our DFT code", "energy_above_hull_meV_per_atom": 0, "magnetic_order": "none"}, "notes_on_the_results": {"notes": ["The supercell has 70 atoms, and its images lie 10.7 Å apart. In that cell, at one mean-value k-point, away from Γ, VASP relaxed five starting distortions with PBEsol, in which none bound the electron, and then the likeliest of them with r²SCAN. In r²SCAN, at that k-point, the undistorted cell's lowest empty orbital is 50% on In, 25% on P and 25% on Ca, counting only what lies within spheres about the atoms, which would miss much of it if it is s-like.", "No self-trapped electron was found. From the likeliest starting structure it spread too far to count as localised in both functionals, even when the forces that it exerts on the atoms were artificially increased. So the trapping energy is given as 0. A large polaron, wider than the cell, isn't ruled out.", "The remaining notes are on the crystal's structure and ground state.", "At its size, the gap in r²SCAN is typically 20 to 40% too narrow, by our tests, and can be under half the real one."]}, "run_times": {"this_property": ["Our DFT code, r²SCAN single point (10 atoms, 72 k-points): 11 s on 4 vCPUs (Intel Xeon Platinum 8488C).", "Our DFT code, r²SCAN DFPT Γ-point phonons, permittivity and Born charges with their ground state (10 atoms, 128 k-points, further k-points of its own for the field's response): 95 s on 16 vCPUs (Intel Xeon).", "pydefect, finite-size charge corrections: 3 s on 4 vCPUs (AMD EPYC)."]}}